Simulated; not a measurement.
{"formula": "Ca3MgTe4", "space_group": "P4/mmm", "property": "electronic permittivity and Born charges", "method": {"name": "HSE06 perturbation theory, with the ions held, on the structure from r²SCAN+rVV10", "program": "dft", "known_error": "In our tests of HSE06 on 19 crystals without moments, the electronic permittivity was typically 2% from the measured one, and at worst 35% too low."}, "notes": ["The indices and the reflectance, at normal incidence, hold well below the gap and above the vibrations, and the polarisability is by Clausius and Mossotti's relation. A single permittivity is a mean over directions, and the single index and the reflectance follow from the mean electronic permittivity. The principal indices are listed lowest first, and the birefringence is their spread.", "Tensors have x along a and y in the plane of a and b, and a Born tensor is that of the atom at its site's listed position, with a row for each direction of the field. An element's sites are numbered in the structure's order.", "The structure's stability wasn't tested in HSE06.", "The values leave out spin–orbit coupling.", "The remaining notes are on the crystal's structure and ground state.", "The gap in r²SCAN+rVV10 is typically 20 to 30% too narrow, by our tests.", "With spin–orbit coupling a gap in r²SCAN+rVV10 is usually too narrow, so it needn't be nearer the real one than the gap without."], "caution": "Some of these results are doubtful; see the notes after them.", "values": {"electronic_permittivity": 6.32, "refractive_index": 2.51, "principal_refractive_indices": [2.506, 2.517, 2.517], "birefringence": 0.011, "reflectance_below_the_gap": 0.186, "electronic_polarisability_Å3_per_formula_unit": 37.3, "electronic_permittivity_tensor": [[6.33, 0, 0], [0, 6.33, 0], [0, 0, 6.28]], "born_charges_e": [{"site": "Ca1", "mean": 2.4, "tensor": [[2.32, 0, 0], [0, 2.32, 0], [0, 0, 2.55]]}, {"site": "Ca2", "mean": 2.31, "tensor": [[2.3, 0, 0], [0, 2.3, 0], [0, 0, 2.32]]}, {"site": "Mg", "mean": 2.79, "tensor": [[2.9, 0, 0], [0, 2.9, 0], [0, 0, 2.59]]}, {"site": "Te1", "mean": -2.37, "tensor": [[-2.37, 0, 0], [0, -2.37, 0], [0, 0, -2.39]]}, {"site": "Te2", "mean": -2.64, "tensor": [[-2.82, 0, 0], [0, -2.82, 0], [0, 0, -2.26]]}, {"site": "Te3", "mean": -2.4, "tensor": [[-2.32, 0, 0], [0, -2.32, 0], [0, 0, -2.56]]}]}, "structure": {"cell": {"a": 4.432, "c": 12.46}, "sites": [["Ca", "1a", 0, 0, 0], ["Ca", "2h", 0.5, 0.5, 0.2533], ["Mg", "1b", 0, 0, 0.5], ["Te", "1c", 0.5, 0.5, 0], ["Te", "1d", 0.5, 0.5, 0.5], ["Te", "2g", 0, 0, 0.259]], "relaxed_in": "r²SCAN+rVV10", "starting_structure": "a calculated one from the Alexandria database"}, "ground_state": {"method": "r²SCAN+rVV10", "program": "dft", "energy_above_hull_meV_per_atom": 36, "magnetic_order": "none"}, "notes_on_the_results": {"notes": ["Those differ slightly, which adds to the error of any difference between the runs, and can by itself fail a check.", "The field's first k-mesh was too coarse, so HSE06's response is from a finer one."]}, "run_times": {"this_property": ["HSE06 single point (8 atoms, 16 k-points): 9 s on 16 vCPUs (Intel Xeon).", "HSE06 DFPT permittivity and Born charges with their ground state (8 atoms, 16 k-points): 2.1 min on 16 vCPUs (AMD EPYC).", "r²SCAN DFPT permittivity and Born charges with their ground state (8 atoms, 16 k-points): 91 s on 4 vCPUs (Intel Xeon).", "r²SCAN DFPT permittivity and Born charges with their ground state (8 atoms, 72 k-points, 200-point k-mesh for the density and further k-points of its own for the field's response): 27 s on 16 vCPUs (AMD EPYC).", "HSE06 DFPT permittivity and Born charges with their ground state (8 atoms, 147 k-points, further k-points of its own for the field's response): 2.1 min on 32 vCPUs (Intel Xeon).", "Together these used 2.0 vCPU-hours."]}}